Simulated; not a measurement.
{"material": "amorphous Sc₀.₇B₀.₃O₀.₉₁N₀.₃₉ on GaN", "family": "amorphous insulators on GaN and silicon carbide", "design": {"channel": "GaN", "host": "Sc", "guest": "B", "share": 0.3, "nitrogen": 0.3}, "what": "one cell of amorphous Sc₀.₇B₀.₃O₀.₉₁N₀.₃₉", "formula": "Sc35B15N20O45", "method": "Quenched from the melt with the learned potential PET-MAD, which also gave the vibrations, and relaxed with its cell in r²SCAN (our DFT code). The gap with vibrations is from one snapshot, so its difference from the gap at rest is noisy. A gap is at Γ. It passes over one filled level for every 20 anions, and up to as many empty ones that are spread over fewer than ten atoms. The optical permittivity is from r²SCAN in VASP.", "check_against_measurements": {"summary": "Barriers for holes were compared with 18 photoemission values from three groups, mostly of simple oxides on GaN. A change of insulator within one group's values was 0.63 eV off, against 1.03 eV for predicting no change, but among the metal oxides alone it was hardly better than predicting no change. Barriers for electrons failed the same check (1.6 eV off, no better than no change), and oxynitrides, the interface's own dipole and the other properties are unchecked.", "properties": {"barrier for holes": {"bar": "missed, with an error in a change of 0.63 eV, where 0.5 was allowed and predicting no change gives 1.03", "least_change_taken_as_resolved": "0.65 eV"}}, "failed": {"barrier for electrons": "an error in a change of 1.63 eV, against a bar of 0.50 and 1.60 for predicting no change"}}, "known_limit": "Against 12 measured cases on GaN and SiC, ten of this method's conduction edges were within about 0.8 eV, as often high as low. MgO's was about 3 eV too low, and that of an oxide of Al and Ti 1.5 eV too high. So a change in the barrier for electrons between insulators was no better than predicting none.", "caveats": ["By our own rule, a cell is partly crystallised if its cations' strongest Bragg peak is over half a perfect crystal's. Glassy ones have 0.15 to 0.4 of it, and some lie between.", "The hybrid's gaps of these glasses can miss those of real films by about 2 eV either way. Silica's is 9.9 eV against a measured 8.9 (Afanas'ev and Stesmans, 2000), and MgO's barriers on GaN are 2.3 eV for holes and 0.1 for electrons, against a measured 1.2 and 2.8 (Supardan and colleagues, 2019)."], "quench_ps": 15.0, "partly_crystallised": false, "density_g_cm3": 3.108, "optical_permittivity_zz": 4.039, "gap_ev": {"r2scan": 3.295, "hse06": 4.3, "dielectric_dependent_pbe0": 5.036, "dielectric_dependent_pbe0_with_vibrations": 4.842}, "cations": {"B": {"anions_around": 2.867, "median_bond_angstrom": 1.419}, "Sc": {"anions_around": 5.571, "median_bond_angstrom": 2.131}}, "largest_force_left_ev_angstrom": 0.051, "structure_from_learned_potential": {"lattice_angstrom": [[11.469, 0.0, 0.0], [0.0, 11.469, 0.0], [0.0, 0.0, 11.469]], "sites_fractional": [["B", 0.2912, 0.2401, 0.1771], ["O", 0.3609, 0.2917, 0.6353], ["O", 0.6493, 0.6226, 0.7571], ["O", 0.5844, 0.3687, 0.6314], ["N", 0.2578, 0.4664, 0.4714], ["O", 0.2529, 0.9388, 0.0106], ["B", 0.8898, 0.5961, 0.4909], ["B", 0.8823, 0.3944, 0.615], ["N", 0.3486, 0.3045, 0.2646], ["Sc", 0.784, 0.9185, 0.282], ["N", 0.1936, 0.2807, 0.0985], ["O", 0.2415, 0.1941, 0.9124], ["Sc", 0.2839, 0.18, 0.7394], ["Sc", 0.3791, 0.9556, 0.1452], ["Sc", 0.6162, 0.8999, 0.0143], ["O", 0.9019, 0.6671, 0.7739], ["O", 0.5073, 0.4184, 0.4258], ["Sc", 0.164, 0.0876, 0.0449], ["Sc", 0.9851, 0.1874, 0.2624], ["O", 0.4335, 0.6184, 0.6285], ["Sc", 0.9067, 0.4527, 0.3209], ["B", 0.2543, 0.2929, 0.9803], ["N", 0.785, 0.8687, 0.105], ["O", 0.465, 0.4816, 0.8226], ["B", 0.8588, 0.7254, 0.6785], ["Sc", 0.9996, 0.7646, 0.8829], ["O", 0.902, 0.1513, 0.412], ["N", 0.2048, 0.691, 0.4746], ["O", 0.8468, 0.2724, 0.165], ["N", 0.863, 0.4744, 0.5217], ["O", 0.9017, 0.0588, 0.6813], ["N", 0.6356, 0.2267, 0.1603], ["Sc", 0.4879, 0.6533, 0.1027], ["O", 0.3217, 0.126, 0.1573], ["Sc", 0.5214, 0.2011, 0.6288], ["Sc", 0.4702, 0.6525, 0.794], ["O", 0.6797, 0.7095, 0.0095], ["N", 0.9422, 0.6171, 0.3808], ["O", 0.1183, 0.8603, 0.8056], ["Sc", 0.0049, 0.6164, 0.1229], ["B", 0.5503, 0.8806, 0.2507], ["O", 0.8052, 0.3804, 0.7115], ["Sc", 0.6779, 0.411, 0.4751], ["N", 0.1555, 0.0788, 0.6635], ["N", 0.518, 0.2885, 0.8786], ["N", 0.5087, 0.8229, 0.1472], ["Sc", 0.4169, 0.4457, 0.5736], ["B", 0.5351, 0.6487, 0.415], ["O", 0.5616, 0.5094, 0.1711], ["O", 0.8839, 0.6989, 0.0103], ["B", 0.7912, 0.1246, 0.4548], ["Sc", 0.5747, 0.9744, 0.4491], ["Sc", 0.2572, 0.5511, 0.0178], ["Sc", 0.5854, 0.1669, 0.9908], ["O", 0.8666, 0.5208, 0.1629], ["B", 0.432, 0.3798, 0.8858], ["N", 0.4319, 0.681, 0.3805], ["O", 0.5138, 0.14, 0.4646], ["Sc", 0.8953, 0.8943, 0.5238], ["Sc", 0.2024, 0.3276, 0.3733], ["B", 0.2219, 0.5769, 0.478], ["O", 0.3844, 0.6718, 0.9514], ["Sc", 0.2571, 0.806, 0.9036], ["O", 0.7371, 0.4063, 0.3191], ["O", 0.5383, 0.8515, 0.5821], ["O", 0.9024, 0.9137, 0.883], ["O", 0.6626, 0.1063, 0.7143], ["N", 0.0714, 0.7322, 0.2447], ["O", 0.7946, 0.8311, 0.6881], ["N", 0.3295, 0.5893, 0.1721], ["N", 0.0633, 0.3603, 0.2589], ["O", 0.2768, 0.9219, 0.5662], ["N", 0.9253, 0.8416, 0.3592], ["O", 0.958, 0.298, 0.6077], ["O", 0.7191, 0.4575, 0.9482], ["Sc", 0.0365, 0.1497, 0.5417], ["Sc", 0.7146, 0.419, 0.1432], ["N", 0.5095, 0.997, 0.279], ["Sc", 0.8803, 0.0157, 0.0374], ["Sc", 0.4257, 0.4744, 0.2802], ["Sc", 0.6593, 0.7173, 0.6058], ["O", 0.4217, 0.0859, 0.7218], ["O", 0.4955, 0.0245, 0.0145], ["Sc", 0.3505, 0.7605, 0.5519], ["Sc", 0.2604, 0.7088, 0.2907], ["O", 0.1043, 0.4731, 0.0789], ["O", 0.6085, 0.8772, 0.836], ["O", 0.0745, 0.959, 0.5085], ["O", 0.8035, 0.0811, 0.1994], ["O", 0.0198, 0.0943, 0.9485], ["O", 0.7355, 0.2201, 0.5083], ["O", 0.1247, 0.1771, 0.399], ["O", 0.1322, 0.6843, 0.9701], ["B", 0.116, 0.3748, 0.147], ["Sc", 0.0358, 0.0161, 0.7952], ["O", 0.6326, 0.6149, 0.4638], ["N", 0.7553, 0.0055, 0.4557], ["Sc", 0.629, 0.4087, 0.7985], ["N", 0.8536, 0.6962, 0.5608], ["B", 0.7558, 0.1929, 0.1766], ["O", 0.2619, 0.882, 0.2656], ["Sc", 0.7998, 0.2048, 0.6716], ["B", 0.7839, 0.7598, 0.0522], ["Sc", 0.0942, 0.9122, 0.3037], ["B", 0.9772, 0.7266, 0.3307], ["N", 0.3228, 0.3894, 0.949], ["O", 0.0466, 0.039, 0.1809], ["O", 0.7291, 0.0588, 0.9533], ["O", 0.6335, 0.8364, 0.3294], ["B", 0.1771, 0.9812, 0.5817], ["Sc", 0.7536, 0.9734, 0.7919], ["O", 0.3685, 0.8017, 0.7617], ["Sc", 0.4945, 0.1762, 0.2879], ["Sc", 0.7665, 0.6063, 0.8924], ["Sc", 0.4792, 0.9296, 0.7329]]}, "structure_after_r2scan": {"lattice_angstrom": [[11.092, 0.093, -0.237], [0.093, 11.789, 0.152], [-0.237, 0.152, 11.185]], "sites_fractional": [["B", 0.2962, 0.2458, 0.1822], ["O", 0.3373, 0.2821, 0.5885], ["O", 0.6445, 0.6404, 0.7555], ["O", 0.567, 0.3626, 0.6076], ["N", 0.2356, 0.4774, 0.4655], ["O", 0.2249, 0.9618, 0.9806], ["B", 0.9129, 0.6038, 0.468], ["B", 0.8899, 0.4038, 0.5968], ["N", 0.353, 0.2964, 0.2817], ["Sc", 0.7733, 0.9118, 0.2821], ["N", 0.1907, 0.2893, 0.1069], ["O", 0.2214, 0.2093, 0.9122], ["Sc", 0.3198, 0.1955, 0.751], ["Sc", 0.3788, 0.9649, 0.1084], ["Sc", 0.6196, 0.8908, 0.9854], ["O", 0.914, 0.6287, 0.7709], ["O", 0.4939, 0.4949, 0.4355], ["Sc", 0.1533, 0.1096, 0.058], ["Sc", 0.976, 0.1763, 0.2999], ["O", 0.3935, 0.6197, 0.6319], ["Sc", 0.8928, 0.4402, 0.3174], ["B", 0.2349, 0.3042, 0.9794], ["N", 0.7853, 0.8541, 0.1033], ["O", 0.4449, 0.4683, 0.7962], ["B", 0.8936, 0.7003, 0.6728], ["Sc", 0.9995, 0.7518, 0.8744], ["O", 0.8832, 0.1073, 0.4562], ["N", 0.1995, 0.7018, 0.4561], ["O", 0.8345, 0.2699, 0.2073], ["N", 0.893, 0.4864, 0.5031], ["O", 0.9157, 0.0712, 0.7127], ["N", 0.6345, 0.2167, 0.1287], ["Sc", 0.496, 0.646, 0.0952], ["O", 0.3398, 0.139, 0.1443], ["Sc", 0.5135, 0.2012, 0.5669], ["Sc", 0.4638, 0.6405, 0.7909], ["O", 0.6731, 0.7031, 0.0004], ["N", 0.9441, 0.6255, 0.3437], ["O", 0.126, 0.841, 0.7939], ["Sc", 0.9896, 0.6132, 0.1482], ["B", 0.5522, 0.8682, 0.2105], ["O", 0.7876, 0.4007, 0.6675], ["Sc", 0.6712, 0.4695, 0.4936], ["N", 0.1801, 0.0784, 0.6936], ["N", 0.4659, 0.2786, 0.8676], ["N", 0.4885, 0.8204, 0.109], ["Sc", 0.3957, 0.4564, 0.58], ["B", 0.5315, 0.6935, 0.4383], ["O", 0.5564, 0.4924, 0.1585], ["O", 0.8821, 0.6886, 0.0057], ["B", 0.7717, 0.0692, 0.4979], ["Sc", 0.5443, 0.9354, 0.4235], ["Sc", 0.2474, 0.5532, 0.0296], ["Sc", 0.5857, 0.1562, 0.9468], ["O", 0.8477, 0.5033, 0.1519], ["B", 0.399, 0.3828, 0.8737], ["N", 0.4354, 0.7553, 0.4023], ["O", 0.5027, 0.1058, 0.4258], ["Sc", 0.9213, 0.8795, 0.5256], ["Sc", 0.2117, 0.3131, 0.41], ["B", 0.2085, 0.5886, 0.4622], ["O", 0.3824, 0.6467, 0.9502], ["Sc", 0.261, 0.8005, 0.9103], ["O", 0.715, 0.4078, 0.3437], ["O", 0.5254, 0.8585, 0.5917], ["O", 0.9338, 0.9074, 0.9084], ["O", 0.6981, 0.2213, 0.8175], ["N", 0.0805, 0.7521, 0.228], ["O", 0.8554, 0.8155, 0.7066], ["N", 0.3407, 0.5968, 0.1847], ["N", 0.0589, 0.3412, 0.2785], ["O", 0.3036, 0.9369, 0.5914], ["N", 0.9367, 0.848, 0.3533], ["O", 0.9604, 0.3028, 0.6109], ["O", 0.6965, 0.448, 0.9371], ["Sc", 0.0355, 0.139, 0.5773], ["Sc", 0.7021, 0.4025, 0.1298], ["N", 0.5377, 0.9876, 0.2302], ["Sc", 0.8878, 0.0049, 0.0543], ["Sc", 0.4269, 0.4634, 0.2758], ["Sc", 0.6748, 0.773, 0.64], ["O", 0.4637, 0.1054, 0.7015], ["O", 0.4857, 0.0078, 0.9439], ["Sc", 0.3371, 0.7685, 0.5612], ["Sc", 0.2766, 0.729, 0.2811], ["O", 0.1009, 0.4796, 0.1132], ["O", 0.6411, 0.881, 0.7955], ["O", 0.0908, 0.9601, 0.5371], ["O", 0.8024, 0.0764, 0.2047], ["O", 0.0059, 0.1029, 0.9618], ["O", 0.7073, 0.1466, 0.5658], ["O", 0.1146, 0.1709, 0.4282], ["O", 0.1369, 0.6844, 0.9731], ["B", 0.1106, 0.3729, 0.1693], ["Sc", 0.0789, 0.006, 0.8315], ["O", 0.632, 0.66, 0.4949], ["N", 0.7377, 0.953, 0.4787], ["Sc", 0.6111, 0.373, 0.792], ["N", 0.8954, 0.6973, 0.5496], ["B", 0.7517, 0.1859, 0.1793], ["O", 0.2718, 0.9027, 0.2416], ["Sc", 0.8113, 0.2226, 0.692], ["B", 0.7822, 0.7499, 0.0479], ["Sc", 0.1062, 0.9165, 0.3036], ["B", 0.9865, 0.7399, 0.3141], ["N", 0.2935, 0.4032, 0.9402], ["O", 0.0476, 0.0516, 0.1972], ["O", 0.734, 0.0319, 0.9505], ["O", 0.6296, 0.8122, 0.2953], ["B", 0.1957, 0.9879, 0.6084], ["Sc", 0.8003, 0.9662, 0.7987], ["O", 0.381, 0.8, 0.7811], ["Sc", 0.5019, 0.1573, 0.2523], ["Sc", 0.7643, 0.5901, 0.8872], ["Sc", 0.4671, 0.9408, 0.7355]]}, "run_times": ["r²SCAN and HSE06 on the channel's crystal in our DFT code (4 atoms): 11 s on 16 vCPUs (Intel Xeon).", "melt, quench and vibrations of the glass with PET-MAD, 6 runs (115 atoms): 2,608 to 4,365 s each on 4 vCPUs (AMD EPYC).", "r²SCAN relaxation of the glass in our DFT code, 6 runs (115 atoms): 144 to 782 s each on 16 vCPUs (AMD EPYC, Intel Xeon).", "levels of the glass in our DFT code, once with HSE06 and twice with dielectric-dependent PBE0, 6 runs (115 atoms): 249 to 501 s each on 16 vCPUs (AMD EPYC, Intel Xeon).", "melt and quench of the insulator on the channel with PET-MAD, 10 runs (298 atoms): 774 to 1,953 s each on 16 vCPUs (AMD EPYC, Intel Xeon).", "r²SCAN relaxation of the stack in our DFT code, 10 runs (388 atoms): 407 to 899 s each on 16 vCPUs (AMD EPYC, Intel Xeon)."]}